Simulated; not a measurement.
{"material": "amorphous SiO₂/largely crystalline HfO₂ with an oxide layer of 75% Al and 25% Zr", "family": "dipole layers between amorphous silica and largely crystalline hafnia", "design": {"dopant": "Al", "codopant": "Zr", "share": 25}, "added_cations_1e14_per_cm2": {"Al": 5.44, "Zr": 1.81}, "method": "Learned potentials made this structure. NEP89 quenched the two films, and PET-MAD relaxed them, and then, with every mass set to 25 u, melted the middle of the stack at 5000 K, held it at 3200 K for 4.5 ps, cooled it to 1400 K in 9 ps and then to 100 K, and relaxed it. r²SCAN at 500 eV (PAW, Γ point, dipole correction) then relaxed it for up to 12 steps, towards 0.12 eV/Å. Atoms tagged 0 stayed where the potentials put them, and those tagged 2 moved as one body. The undoped stacks' and crystalline oxides' values were calculated beforehand in the DFT code, with the same PAW files. A threshold shift is the vacuum step of a blank, which is the same stack with a layer of HfO₂, less this stack's.", "check_against_measurements": "This method missed its check: for six elements, differences between mean shifts were 0.32 V off, where 0.25 was allowed and predicting no change gives 0.44. That supports a large change's direction, and not its size. The other quantities are unchecked. Measured with Al alone, in other stacks: +40 mV for each 10¹⁴/cm² (Suarez-Segovia et al., IEEE Electron Device Letters), and +0.12 V for 0.56 nm of its oxide (Zheng et al., IEEE Transactions on Electron Devices, 2022). No measured shift was compared for Zr.", "limits": "There is no silicon channel, gate metal or fixed charge, and the layer was put at the interface by hand. The potentials have no explicit long-range electrostatics. PET-MAD's energies favour large dipoles more than r²SCAN's do, so it probably exaggerates differences between layers. The slab's free faces can set its gap. The melt's height is fixed by an assumed volume for each oxide, which the added thickness mostly repeats.", "note": "This is one small glass. Its step scatters from glass to glass by 0.6 to 1.2 V, depending on the layer, so only the mean of many is a prediction. A state's shares are as the DFT code divides it among the atoms, and another division would give other shares.", "zero_of_the_shifts": "The blank only adds HfO₂ to HfO₂, which should shift nothing, yet its vacuum step lies 0.26 ± 0.05 V from that of the stack with no layer, for an unknown cause. So the zero of these shifts is unsure by about that much, and those from the blank were mostly more negative than the measured ones.", "threshold_shift_of_all_cells_V": {"mean": 0.137, "standard_error": 0.077, "cells": 126, "mean_from_the_stack_with_no_layer": 0.397}, "r2SCAN": {"vacuum_step_hafnia_less_silica_eV": -1.014, "slab_gap_eV": 3.963, "highest_filled_state_shares": {"Si": 0.0, "O": 0.96, "Hf": 0.04, "Al": 0.0, "Zr": 0.0}, "lowest_empty_state_shares": {"Si": 0.0, "O": 0.41, "Hf": 0.51, "Al": 0.0, "Zr": 0.07}, "threshold_shift_V": -0.587, "largest_force_left_eV_per_angstrom": 0.108, "dopants": {"Al": {"effective_coordination_number": 4.33, "oxygen_bond_angstrom": 1.819, "share_of_its_oxygens_on_Si": 0.24, "share_of_its_oxygens_on_Hf": 0.71}, "Zr": {"effective_coordination_number": 5.51, "oxygen_bond_angstrom": 2.125, "share_of_its_oxygens_on_Si": 0.0, "share_of_its_oxygens_on_Hf": 0.92}}, "Si_O_Si_bridges": 44, "oxygens_on_one_Si": 8, "O_O_bonds": 0}, "structure_from_the_learned_potentials": {"cell_angstrom": [10.5, 10.5, 29.0], "elements": "Si Si Si Si O Si O O O O O O O O Si O Si O O O O Si Si O Si O Si Si O Si O Si O O Si O O Si Si O Si O O O Si O Si O O O O O O O O Si O O O Si O O O O O O Si O O O Si O O O O Hf Hf Hf O O Hf O Hf O Hf O O Hf O O Hf Hf O O Hf Hf O O Hf Hf O O O O Hf O O Hf O Hf O O Hf O O O O O O O Hf O O O O Hf Hf O O O O O Hf Hf O O O O O O O O Hf Hf Al Zr O O O Al Al O O O Al O O O Zr Al O Al O O O", "tags": "101101010100101010011001100100000010100100011100110111110010110101011110122222222111122111122121111111221112212121212212111211212211122212122222111111111111111111111", "positions_angstrom": [[6.12, 8.205, 13.046], [0.029, 0.477, 6.437], [4.132, 1.171, 11.26], [1.323, 1.043, 10.068], [0.359, 4.674, 5.798], [9.014, 2.31, 11.103], [9.82, 3.483, 7.82], [7.945, 1.223, 11.626], [0.684, 6.24, 8.007], [6.803, 9.088, 11.846], [0.181, 1.954, 5.785], [3.672, 9.9, 8.089], [0.302, 7.367, 10.298], [10.15, 7.222, 5.809], [4.437, 3.794, 9.743], [7.643, 7.976, 5.887], [10.355, 6.075, 9.39], [6.54, 6.491, 7.685], [8.519, 3.264, 5.517], [4.568, 10.282, 10.519], [1.901, 8.492, 12.34], [5.299, 6.483, 8.697], [2.772, 0.63, 7.488], [3.858, 4.128, 12.8], [8.085, 10.083, 11.657], [7.267, 3.893, 7.739], [9.726, 9.904, 8.958], [2.731, 4.722, 11.844], [4.418, 3.445, 8.188], [9.18, 8.419, 6.313], [9.658, 9.838, 5.638], [4.358, 3.107, 6.618], [4.987, 6.878, 5.606], [2.139, 1.494, 8.716], [10.264, 4.698, 12.006], [1.559, 10.446, 6.645], [4.531, 8.149, 12.814], [0.732, 6.16, 6.377], [6.57, 6.749, 6.096], [5.224, 7.984, 9.34], [3.713, 6.039, 6.269], [9.44, 8.628, 7.932], [3.912, 6.239, 7.873], [4.902, 2.419, 10.502], [4.081, 9.141, 9.471], [2.782, 6.416, 13.805], [8.556, 4.02, 8.694], [9.779, 0.637, 7.882], [4.535, 1.266, 12.822], [9.718, 5.983, 12.738], [2.232, 6.563, 5.876], [10.491, 1.848, 10.601], [5.308, 5.227, 9.795], [8.939, 9.902, 13.012], [8.248, 3.109, 9.952], [1.791, 7.649, 10.949], [7.074, 5.351, 5.446], [8.817, 5.601, 9.017], [1.252, 4.23, 12.669], [9.993, 3.36, 6.208], [0.168, 4.834, 10.449], [2.471, 1.156, 11.206], [3.708, 4.437, 5.921], [0.671, 10.072, 9.726], [3.584, 1.677, 6.529], [2.45, 6.218, 11.321], [7.146, 3.866, 6.114], [2.953, 4.021, 10.384], [2.736, 8.363, 9.882], [8.642, 9.792, 10.149], [3.014, 8.002, 13.439], [5.812, 2.971, 5.884], [4.473, 1.986, 16.151], [0.854, 6.76, 23.501], [7.858, 6.759, 23.494], [4.357, 0.141, 22.023], [6.106, 2.805, 23.124], [7.857, 0.143, 22.025], [6.107, 4.276, 21.731], [9.609, 6.804, 21.538], [9.606, 2.805, 23.13], [4.121, 3.11, 18.47], [9.88, 2.814, 17.041], [5.849, 9.914, 17.819], [9.953, 8.695, 19.562], [6.108, 6.803, 21.538], [9.607, 4.276, 21.74], [4.459, 2.739, 14.153], [4.491, 5.288, 19.93], [1.406, 7.991, 19.148], [3.022, 3.59, 16.758], [7.857, 5.39, 22.021], [7.853, 3.953, 23.551], [0.722, 10.263, 19.954], [0.857, 5.392, 22.026], [2.678, 6.713, 15.751], [9.246, 7.93, 14.83], [6.661, 7.507, 18.521], [0.54, 5.52, 17.866], [2.565, 9.699, 19.381], [4.467, 0.032, 19.924], [10.06, 3.052, 14.893], [2.603, 1.556, 21.541], [2.606, 9.529, 21.74], [4.638, 1.208, 17.971], [9.601, 9.302, 17.732], [9.441, 6.909, 18.431], [0.855, 0.143, 22.027], [6.108, 1.553, 21.541], [6.33, 8.387, 16.537], [2.603, 6.807, 21.543], [7.549, 5.11, 19.794], [4.357, 5.391, 22.022], [1.199, 3.427, 17.661], [4.358, 6.758, 23.497], [2.861, 0.29, 17.834], [9.606, 9.527, 21.735], [4.358, 3.95, 23.549], [9.251, 4.592, 17.572], [6.108, 9.525, 21.734], [5.964, 3.921, 19.307], [2.462, 2.693, 14.881], [1.098, 5.457, 19.786], [0.856, 1.51, 23.502], [6.52, 1.987, 18.644], [5.919, 8.891, 19.68], [2.606, 2.805, 23.127], [0.737, 7.148, 16.569], [7.855, 9.201, 23.551], [0.854, 9.203, 23.552], [8.131, 2.122, 16.205], [4.96, 7.06, 15.966], [2.898, 6.444, 19.501], [2.605, 8.055, 23.128], [4.357, 9.2, 23.551], [0.857, 3.953, 23.554], [7.846, 9.845, 19.764], [7.857, 1.51, 23.5], [2.789, 5.67, 17.638], [4.356, 1.508, 23.496], [2.607, 4.277, 21.738], [9.606, 1.556, 21.544], [6.107, 8.053, 23.124], [9.606, 8.054, 23.124], [9.567, 7.82, 16.668], [7.96, 0.556, 17.881], [7.743, 6.932, 16.483], [8.187, 5.005, 14.869], [2.828, 8.588, 14.934], [7.834, 5.988, 18.228], [8.298, 9.402, 14.527], [4.01, 8.127, 19.324], [6.894, 6.786, 13.379], [9.532, 1.503, 18.413], [8.188, 3.225, 14.775], [6.399, 3.38, 14.439], [1.488, 4.948, 15.654], [6.443, 4.833, 17.516], [6.166, 5.313, 15.572], [1.134, 3.727, 14.45], [4.271, 4.616, 15.521], [8.587, 6.469, 13.963], [6.508, 9.003, 14.432], [9.267, 3.421, 12.292], [7.855, 9.903, 16.15]]}, "structure_after_r2SCAN": {"cell_angstrom": [10.5, 10.5, 29.0], "elements": "Si Si Si Si O Si O O O O O O O O Si O Si O O O O Si Si O Si O Si Si O Si O Si O O Si O O Si Si O Si O O O Si O Si O O O O O O O O Si O O O Si O O O O O O Si O O O Si O O O O Hf Hf Hf O O Hf O Hf O Hf O O Hf O O Hf Hf O O Hf Hf O O Hf Hf O O O O Hf O O Hf O Hf O O Hf O O O O O O O Hf O O O O Hf Hf O O O O O Hf Hf O O O O O O O O Hf Hf Al Zr O O O Al Al O O O Al O O O Zr Al O Al O O O", "tags": "101101010100101010011001100100000010100100011100110111110010110101011110122222222111122111122121111111221112212121212212111211212211122212122222111111111111111111111", "positions_angstrom": [[6.267, 8.249, 13.061], [0.029, 0.477, 6.437], [4.172, 1.173, 11.258], [1.345, 1.04, 10.079], [0.359, 4.674, 5.798], [9.068, 2.346, 11.122], [9.82, 3.483, 7.82], [8.005, 1.262, 11.664], [0.684, 6.24, 8.007], [6.894, 9.124, 11.836], [0.181, 1.954, 5.785], [3.672, 9.9, 8.089], [0.324, 7.365, 10.303], [10.15, 7.222, 5.809], [4.469, 3.789, 9.739], [7.643, 7.976, 5.887], [10.365, 6.07, 9.394], [6.54, 6.491, 7.685], [8.519, 3.264, 5.517], [4.588, 10.272, 10.526], [2.009, 8.51, 12.309], [5.299, 6.483, 8.697], [2.772, 0.63, 7.488], [4.0, 4.179, 12.765], [8.155, 10.126, 11.639], [7.267, 3.893, 7.739], [9.726, 9.904, 8.958], [2.838, 4.761, 11.842], [4.418, 3.445, 8.188], [9.18, 8.419, 6.313], [9.658, 9.838, 5.638], [4.358, 3.107, 6.618], [4.987, 6.878, 5.606], [2.139, 1.494, 8.716], [10.38, 4.707, 12.01], [1.559, 10.446, 6.645], [4.686, 8.172, 12.791], [0.732, 6.16, 6.377], [6.57, 6.749, 6.096], [5.229, 7.984, 9.334], [3.713, 6.039, 6.269], [9.44, 8.628, 7.932], [3.912, 6.239, 7.873], [4.939, 2.405, 10.472], [4.093, 9.144, 9.468], [2.947, 6.458, 13.744], [8.556, 4.02, 8.694], [9.779, 0.637, 7.882], [4.618, 1.3, 12.806], [9.872, 6.012, 12.726], [2.232, 6.563, 5.876], [10.532, 1.87, 10.608], [5.333, 5.223, 9.786], [9.101, 9.903, 12.92], [8.278, 3.132, 9.977], [1.826, 7.653, 10.933], [7.074, 5.351, 5.446], [8.817, 5.601, 9.017], [1.378, 4.254, 12.659], [9.993, 3.36, 6.208], [0.207, 4.826, 10.434], [2.509, 1.152, 11.202], [3.708, 4.437, 5.921], [0.667, 10.076, 9.739], [3.584, 1.677, 6.529], [2.51, 6.23, 11.275], [7.146, 3.866, 6.114], [2.997, 4.017, 10.395], [2.738, 8.372, 9.844], [8.624, 9.846, 10.111], [3.156, 8.042, 13.381], [5.812, 2.971, 5.884], [4.738, 2.076, 16.107], [1.183, 6.961, 23.444], [8.186, 6.96, 23.437], [4.686, 0.342, 21.966], [6.435, 3.006, 23.067], [8.185, 0.344, 21.968], [6.435, 4.477, 21.674], [9.938, 7.005, 21.481], [9.934, 3.006, 23.073], [4.415, 3.232, 18.434], [10.13, 2.961, 17.036], [6.162, 10.042, 17.782], [10.261, 8.877, 19.512], [6.437, 7.004, 21.481], [9.936, 4.477, 21.683], [4.663, 2.798, 14.126], [4.796, 5.446, 19.872], [1.713, 8.15, 19.076], [3.269, 3.673, 16.75], [8.186, 5.592, 21.964], [8.181, 4.154, 23.494], [1.042, 10.425, 19.899], [1.186, 5.594, 21.969], [2.915, 6.771, 15.701], [9.485, 8.002, 14.778], [6.952, 7.629, 18.484], [0.799, 5.663, 17.866], [2.88, 9.852, 19.338], [4.79, 0.188, 19.875], [10.278, 3.151, 14.883], [2.932, 1.757, 21.484], [2.934, 9.73, 21.683], [4.957, 1.342, 17.936], [9.897, 9.448, 17.669], [9.715, 7.064, 18.388], [1.183, 0.344, 21.97], [6.437, 1.754, 21.484], [6.586, 8.475, 16.524], [2.932, 7.008, 21.486], [7.853, 5.251, 19.743], [4.685, 5.592, 21.965], [1.441, 3.562, 17.646], [4.687, 6.959, 23.439], [3.17, 0.442, 17.795], [9.934, 9.728, 21.678], [4.686, 4.151, 23.492], [9.494, 4.738, 17.556], [6.436, 9.726, 21.677], [6.266, 4.054, 19.286], [2.688, 2.764, 14.882], [1.399, 5.64, 19.763], [1.185, 1.711, 23.444], [6.825, 2.123, 18.597], [6.244, 9.025, 19.652], [2.935, 3.006, 23.07], [0.987, 7.244, 16.519], [8.184, 9.402, 23.494], [1.182, 9.404, 23.495], [8.385, 2.195, 16.183], [5.208, 7.155, 15.939], [3.212, 6.606, 19.437], [2.934, 8.256, 23.071], [4.686, 9.401, 23.493], [1.186, 4.154, 23.497], [8.173, 9.969, 19.717], [8.185, 1.711, 23.443], [3.038, 5.778, 17.601], [4.684, 1.709, 23.438], [2.935, 4.478, 21.68], [9.935, 1.757, 21.487], [6.436, 8.254, 23.067], [9.934, 8.255, 23.067], [9.838, 7.953, 16.621], [8.249, 0.666, 17.795], [8.007, 7.03, 16.438], [8.394, 5.066, 14.862], [3.01, 8.638, 14.871], [8.119, 6.112, 18.172], [8.513, 9.454, 14.468], [4.329, 8.282, 19.261], [7.072, 6.846, 13.413], [9.792, 1.632, 18.376], [8.405, 3.292, 14.752], [6.615, 3.436, 14.408], [1.733, 5.025, 15.62], [6.705, 4.954, 17.486], [6.39, 5.402, 15.543], [1.355, 3.788, 14.449], [4.494, 4.705, 15.485], [8.787, 6.537, 13.972], [6.701, 9.084, 14.409], [9.364, 3.445, 12.317], [8.121, 9.958, 16.09]]}, "run_times": ["melt and quench of 2 cells with the learned potential PET-MAD, 64 runs (165 atoms): 2,112 to 6,407 s each on 4 vCPUs (AMD EPYC, Intel Xeon).", "r²SCAN relaxation, 128 runs (165 atoms): 99 to 1,020 s each on 16 vCPUs (AMD EPYC, Intel Xeon).", "HSE06 single point, 3 runs (165 atoms): 383 to 416 s each on 16 vCPUs (AMD EPYC)."]}